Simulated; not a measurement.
{"material": "amorphous SiO₂/largely crystalline HfO₂ with an oxide layer of 50% Sc and 50% W", "family": "dipole layers between amorphous silica and largely crystalline hafnia", "design": {"dopant": "W", "codopant": "Sc", "share": 50}, "added_cations_1e14_per_cm2": {"Sc": 3.63, "W": 3.63}, "method": "Learned potentials made this structure. NEP89 quenched the two films, and PET-MAD relaxed them, and then, with every mass set to 25 u, melted the middle of the stack at 5000 K, held it at 3200 K for 4.5 ps, cooled it to 1400 K in 9 ps and then to 100 K, and relaxed it. r²SCAN at 500 eV (PAW, Γ point, dipole correction) then relaxed it for up to 12 steps, towards 0.12 eV/Å. Atoms tagged 0 stayed where the potentials put them, and those tagged 2 moved as one body. The undoped stacks' and crystalline oxides' values were calculated beforehand in the DFT code, with the same PAW files. A threshold shift is the vacuum step of a blank, which is the same stack with a layer of HfO₂, less this stack's.", "check_against_measurements": "This method missed its check: for six elements, differences between mean shifts were 0.32 V off, where 0.25 was allowed and predicting no change gives 0.44. That supports a large change's direction, and not its size. The other quantities are unchecked. Measured with Sc alone, in other stacks: −0.05 V for a whole film of its oxide, with fixed charge taken out (Adachi et al., ECS Transactions 11(4), 157, 2007). No measured shift was compared for W.", "limits": "There is no silicon channel, gate metal or fixed charge, and the layer was put at the interface by hand. The potentials have no explicit long-range electrostatics. PET-MAD's energies favour large dipoles more than r²SCAN's do, so it probably exaggerates differences between layers. The slab's free faces can set its gap. The melt's height is fixed by an assumed volume for each oxide, which the added thickness mostly repeats.", "note": "This is one small glass. Its step scatters from glass to glass by 0.6 to 1.2 V, depending on the layer, so only the mean of many is a prediction. A state's shares are as the DFT code divides it among the atoms, and another division would give other shares.", "zero_of_the_shifts": "The blank only adds HfO₂ to HfO₂, which should shift nothing, yet its vacuum step lies 0.26 ± 0.05 V from that of the stack with no layer, for an unknown cause. So the zero of these shifts is unsure by about that much, and those from the blank were mostly more negative than the measured ones. This layer's mean shift is negative from the blank and positive from the stack with no layer, so the calculation doesn't show which way it moves a threshold.", "threshold_shift_of_all_cells_V": {"mean": -0.121, "standard_error": 0.074, "cells": 128, "mean_from_the_stack_with_no_layer": 0.144}, "r2SCAN": {"vacuum_step_hafnia_less_silica_eV": -1.824, "slab_gap_eV": 2.963, "highest_filled_state_shares": {"O": 0.96, "Si": 0.0, "Hf": 0.04, "Sc": 0.0, "W": 0.0}, "lowest_empty_state_shares": {"O": 0.38, "Si": 0.01, "Hf": 0.03, "Sc": 0.01, "W": 0.57}, "threshold_shift_V": 0.232, "largest_force_left_eV_per_angstrom": 0.056, "dopants": {"Sc": {"effective_coordination_number": 5.1, "oxygen_bond_angstrom": 2.092, "share_of_its_oxygens_on_Si": 0.1, "share_of_its_oxygens_on_Hf": 0.6}, "W": {"effective_coordination_number": 4.27, "oxygen_bond_angstrom": 1.809, "share_of_its_oxygens_on_Si": 0.06, "share_of_its_oxygens_on_Hf": 0.47}}, "Si_O_Si_bridges": 46, "oxygens_on_one_Si": 4, "O_O_bonds": 0}, "structure_from_the_learned_potentials": {"cell_angstrom": [10.5, 10.5, 30.0], "elements": "O O O Si O Si O Si O O O Si Si O Si O Si O O Si O O O Si Si O O O Si Si O Si O Si O Si O Si O Si O O Si O Si O O O O Si O O O O O O O O O O Si O Si O Si O O O O O Si O O O O O Hf O Hf Hf Hf Hf O O O O Hf O O Hf O O Hf O O Hf O O Hf O O O Hf O O O O Hf O Hf Hf O O O Hf O Hf O Hf O Hf O O Hf O O O O O O O O O O Hf Hf O Hf O Hf O O Hf O O O Sc Sc O Sc O O O O O O O O Sc W W O W O O O O W O O", "tags": "00010110010111000001011011011100011010101001101101001010110000110101000111112111221121212222221222112111212122122211121211122221211211212212211211111111111111111111111111", "positions_angstrom": [[5.747, 2.725, 7.799], [1.735, 3.892, 5.831], [0.318, 4.396, 7.977], [6.351, 2.98, 9.311], [6.294, 5.914, 7.659], [4.772, 3.961, 11.793], [1.311, 3.893, 10.231], [0.259, 4.372, 6.35], [9.318, 0.576, 5.569], [8.663, 3.085, 16.68], [5.131, 6.697, 5.564], [0.658, 8.789, 12.17], [0.615, 5.091, 9.4], [1.078, 2.325, 12.329], [8.843, 1.992, 6.229], [10.344, 5.91, 5.946], [7.461, 5.685, 8.761], [9.013, 8.357, 6.209], [1.593, 8.544, 7.933], [6.434, 9.224, 11.532], [6.5, 4.325, 5.608], [5.615, 9.11, 10.136], [4.267, 0.856, 14.829], [5.953, 2.95, 6.21], [1.713, 7.99, 9.455], [5.592, 5.379, 12.011], [3.918, 0.04, 8.796], [9.886, 5.642, 10.338], [9.87, 5.944, 11.955], [4.315, 8.975, 9.167], [9.634, 3.344, 5.739], [9.035, 6.769, 6.411], [1.346, 0.962, 8.601], [1.547, 3.8, 11.829], [5.325, 2.94, 12.887], [6.416, 5.857, 6.03], [0.74, 8.705, 10.525], [2.049, 9.017, 6.45], [7.12, 1.789, 10.123], [10.226, 0.905, 8.632], [7.108, 6.458, 10.11], [4.352, 7.884, 7.902], [3.193, 3.701, 6.559], [1.577, 6.386, 9.287], [6.918, 6.257, 11.708], [0.735, 9.336, 5.593], [3.166, 8.327, 10.084], [0.15, 8.953, 15.067], [9.304, 1.963, 7.798], [8.314, 1.062, 10.963], [8.743, 6.346, 7.984], [9.842, 10.011, 7.905], [5.238, 2.311, 16.95], [4.4, 3.028, 5.646], [0.049, 10.27, 12.531], [3.531, 5.275, 7.04], [5.124, 3.489, 10.256], [3.141, 4.123, 12.024], [7.236, 1.981, 5.894], [2.794, 10.474, 6.558], [9.833, 9.723, 6.305], [7.792, 6.409, 5.456], [10.388, 1.354, 12.922], [8.885, 1.754, 12.336], [3.943, 6.858, 6.666], [9.689, 0.972, 10.122], [7.516, 4.09, 9.078], [10.181, 7.47, 12.437], [2.828, 7.73, 5.852], [3.059, 2.506, 7.681], [2.815, 0.906, 7.91], [7.783, 10.055, 11.256], [5.73, 10.153, 16.82], [2.14, 8.037, 20.844], [3.68, 2.932, 19.095], [0.626, 4.111, 15.767], [0.347, 5.532, 24.114], [5.618, 2.701, 20.89], [1.724, 3.903, 19.256], [0.136, 2.192, 16.411], [2.098, 8.196, 23.009], [7.346, 5.532, 24.114], [0.545, 4.93, 12.539], [9.103, 0.554, 16.514], [7.347, 6.785, 22.53], [9.093, 2.53, 20.892], [9.096, 8.196, 23.012], [2.361, 5.497, 20.391], [7.344, 4.061, 22.726], [5.593, 2.945, 23.016], [0.345, 9.311, 22.726], [9.094, 4.384, 24.541], [7.347, 0.28, 24.12], [7.344, 1.534, 22.538], [0.054, 5.022, 19.443], [0.346, 0.279, 24.12], [5.601, 9.633, 24.542], [2.096, 4.382, 24.544], [0.529, 6.627, 20.407], [0.437, 2.435, 18.576], [7.349, 9.313, 22.723], [5.582, 8.007, 20.881], [5.627, 9.312, 19.046], [3.561, 4.048, 15.038], [5.591, 1.577, 24.493], [7.49, 0.021, 18.69], [2.094, 6.825, 24.482], [0.216, 1.28, 20.336], [5.596, 6.828, 24.484], [3.845, 5.532, 24.112], [3.881, 6.81, 20.432], [3.842, 4.059, 22.724], [9.094, 9.631, 24.544], [9.098, 1.575, 24.493], [3.638, 0.891, 16.83], [9.057, 10.475, 20.68], [7.432, 1.352, 20.446], [2.093, 1.572, 24.495], [9.13, 9.038, 19.219], [5.593, 4.387, 24.538], [3.807, 1.415, 20.431], [8.932, 8.436, 17.152], [8.835, 5.954, 16.038], [2.094, 2.942, 23.019], [0.346, 6.784, 22.529], [3.846, 6.785, 22.529], [2.098, 9.63, 24.54], [2.19, 6.567, 15.364], [9.098, 6.826, 24.486], [5.601, 0.191, 20.499], [1.908, 2.7, 20.896], [0.346, 1.532, 22.537], [2.08, 0.216, 20.461], [7.1, 2.495, 18.795], [9.094, 2.944, 23.018], [2.042, 9.316, 18.946], [3.843, 1.533, 22.537], [5.599, 8.196, 23.01], [2.64, 4.935, 17.619], [3.848, 0.28, 24.12], [3.85, 9.312, 22.726], [9.129, 7.605, 20.742], [7.052, 1.325, 17.128], [0.346, 4.059, 22.727], [5.742, 10.035, 12.823], [7.201, 5.193, 18.318], [2.332, 8.564, 14.992], [7.102, 6.651, 20.346], [6.736, 1.255, 15.04], [5.547, 3.746, 19.125], [3.9, 8.104, 18.858], [4.504, 8.775, 14.905], [7.223, 8.047, 18.984], [8.301, 5.663, 12.361], [2.105, 2.036, 16.529], [0.486, 7.906, 18.874], [0.221, 10.347, 18.774], [1.988, 8.643, 13.073], [5.346, 2.848, 14.801], [7.828, 4.737, 16.683], [5.661, 10.106, 14.668], [3.86, 0.198, 18.717], [9.094, 9.409, 15.733], [6.469, 4.466, 15.561], [5.381, 5.496, 20.12], [7.55, 9.251, 14.775], [2.439, 9.657, 16.804], [2.255, 4.872, 15.885], [6.69, 7.782, 12.209], [10.44, 1.548, 14.528]]}, "structure_after_r2SCAN": {"cell_angstrom": [10.5, 10.5, 30.0], "elements": "O O O Si O Si O Si O O O Si Si O Si O Si O O Si O O O Si Si O O O Si Si O Si O Si O Si O Si O Si O O Si O Si O O O O Si O O O O O O O O O O Si O Si O Si O O O O O Si O O O O O Hf O Hf Hf Hf Hf O O O O Hf O O Hf O O Hf O O Hf O O Hf O O O Hf O O O O Hf O Hf Hf O O O Hf O Hf O Hf O Hf O O Hf O O O O O O O O O O Hf Hf O Hf O Hf O O Hf O O O Sc Sc O Sc O O O O O O O O Sc W W O W O O O O W O O", "tags": "00010110010111000001011011011100011010101001101101001010110000110101000111112111221121212222221222112111212122122211121211122221211211212212211211111111111111111111111111", "positions_angstrom": [[5.747, 2.725, 7.799], [1.735, 3.892, 5.831], [0.318, 4.396, 7.977], [6.334, 2.993, 9.303], [6.294, 5.914, 7.659], [4.685, 3.932, 11.752], [1.225, 3.821, 10.229], [0.259, 4.372, 6.35], [9.318, 0.576, 5.569], [8.24, 2.711, 16.507], [5.131, 6.697, 5.564], [0.498, 8.694, 12.077], [0.585, 5.054, 9.407], [1.008, 2.266, 12.351], [8.843, 1.992, 6.229], [10.344, 5.91, 5.946], [7.461, 5.685, 8.761], [9.013, 8.357, 6.209], [1.593, 8.544, 7.933], [6.32, 9.171, 11.533], [6.5, 4.325, 5.608], [5.595, 9.051, 10.094], [3.814, 0.633, 14.788], [5.953, 2.95, 6.21], [1.684, 7.95, 9.436], [5.506, 5.339, 12.006], [3.918, 0.04, 8.796], [9.816, 5.567, 10.3], [9.758, 5.853, 11.912], [4.281, 8.966, 9.156], [9.634, 3.344, 5.739], [9.035, 6.769, 6.411], [1.346, 0.962, 8.601], [1.467, 3.74, 11.822], [5.179, 2.854, 12.822], [6.416, 5.857, 6.03], [0.643, 8.633, 10.449], [2.049, 9.017, 6.45], [7.069, 1.772, 10.089], [10.226, 0.905, 8.632], [7.061, 6.433, 10.108], [4.352, 7.884, 7.902], [3.193, 3.701, 6.559], [1.562, 6.341, 9.311], [6.837, 6.205, 11.695], [0.735, 9.336, 5.593], [3.122, 8.328, 10.074], [-0.263, 8.628, 14.851], [9.304, 1.963, 7.798], [8.234, 1.026, 10.937], [8.743, 6.346, 7.984], [9.842, 10.011, 7.905], [4.903, 2.031, 16.871], [4.4, 3.028, 5.646], [-0.054, 10.193, 12.409], [3.531, 5.275, 7.04], [5.088, 3.497, 10.22], [3.055, 4.092, 11.976], [7.236, 1.981, 5.894], [2.794, 10.474, 6.558], [9.833, 9.723, 6.305], [7.792, 6.409, 5.456], [10.302, 1.256, 12.842], [8.826, 1.743, 12.283], [3.943, 6.858, 6.666], [9.614, 0.905, 10.099], [7.516, 4.09, 9.078], [9.997, 7.402, 12.329], [2.828, 7.73, 5.852], [3.059, 2.506, 7.681], [2.815, 0.906, 7.91], [7.645, 10.066, 11.337], [5.294, 9.843, 16.619], [1.638, 7.403, 20.619], [3.188, 2.152, 18.753], [0.203, 3.856, 15.758], [-0.158, 4.883, 23.889], [5.075, 2.087, 20.644], [1.292, 3.3, 19.011], [-0.285, 1.9, 16.304], [1.593, 7.547, 22.784], [6.84, 4.883, 23.889], [0.452, 4.869, 12.52], [8.713, 0.205, 16.312], [6.842, 6.136, 22.305], [8.61, 1.924, 20.69], [8.591, 7.546, 22.787], [1.857, 4.846, 20.226], [6.839, 3.412, 22.501], [5.088, 2.296, 22.791], [-0.16, 8.662, 22.501], [8.589, 3.735, 24.316], [6.842, -0.369, 23.895], [6.839, 0.885, 22.313], [-0.355, 4.457, 19.069], [-0.159, -0.37, 23.895], [5.095, 8.984, 24.316], [1.591, 3.733, 24.318], [0.04, 6.016, 20.15], [-0.086, 1.856, 18.435], [6.844, 8.664, 22.498], [5.063, 7.376, 20.638], [5.134, 8.727, 18.88], [3.123, 3.725, 14.895], [5.086, 0.928, 24.267], [7.028, -0.505, 18.48], [1.589, 6.176, 24.256], [-0.269, 0.674, 20.138], [5.091, 6.178, 24.258], [3.34, 4.883, 23.887], [3.358, 6.198, 20.184], [3.337, 3.41, 22.498], [8.589, 8.982, 24.319], [8.592, 0.926, 24.267], [3.222, 0.711, 16.854], [8.564, 9.861, 20.491], [6.962, 0.748, 20.242], [1.588, 0.923, 24.269], [8.647, 8.453, 19.014], [5.088, 3.738, 24.313], [3.349, 0.768, 20.244], [8.493, 8.04, 16.935], [8.464, 5.602, 15.973], [1.589, 2.293, 22.794], [-0.16, 6.135, 22.303], [3.341, 6.136, 22.303], [1.593, 8.981, 24.314], [1.843, 6.253, 15.388], [8.593, 6.176, 24.261], [5.154, -0.445, 20.363], [1.456, 2.091, 20.658], [-0.16, 0.883, 22.312], [1.61, -0.401, 20.224], [6.719, 2.007, 18.661], [8.589, 2.295, 22.792], [1.556, 8.768, 18.686], [3.338, 0.884, 22.311], [5.094, 7.547, 22.784], [2.365, 4.513, 17.563], [3.343, -0.37, 23.894], [3.345, 8.663, 22.5], [8.636, 6.968, 20.498], [6.694, 0.913, 16.973], [-0.159, 3.41, 22.501], [5.414, 9.884, 12.731], [6.873, 4.733, 18.267], [1.95, 8.261, 14.915], [6.607, 6.033, 20.08], [6.321, 1.007, 14.918], [5.055, 3.128, 18.858], [3.399, 7.528, 18.616], [4.089, 8.491, 14.735], [6.742, 7.492, 18.758], [8.2, 5.548, 12.332], [1.708, 1.906, 16.546], [0.022, 7.33, 18.64], [-0.28, 9.771, 18.579], [1.794, 8.476, 13.002], [4.96, 2.612, 14.703], [7.447, 4.381, 16.589], [5.191, 9.875, 14.58], [3.475, -0.406, 18.544], [8.683, 9.055, 15.547], [6.038, 4.223, 15.513], [4.842, 4.889, 19.813], [7.107, 8.982, 14.651], [1.973, 9.426, 16.648], [1.875, 4.534, 15.846], [6.633, 7.731, 12.195], [10.284, 1.296, 14.45]]}, "run_times": ["melt and quench of 2 cells with the learned potential PET-MAD, 64 runs (170 atoms): 4,254 to 5,451 s each on 4 vCPUs (AMD EPYC).", "r²SCAN relaxation, 128 runs (170 atoms): 150 to 1,060 s each on 16 vCPUs (AMD EPYC, Intel Xeon).", "HSE06 single point, 4 runs (170 atoms): 448 to 1,343 s each on 16 vCPUs (AMD EPYC, Intel Xeon)."]}